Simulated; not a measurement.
{"formula": "PaBr4", "space_group": "I4_1/amd", "property": "magnetic ground state among collinear orders", "method": {"name": "r²SCAN+rVV10", "program": "dft", "known_error": "On compounds of Ce, Yb and the actinides in our tests, it told rightly whether a magnet has a net moment or is an antiferromagnet in 29 of 41, and gave moments to 30 of 43 that have no magnetic order."}, "notes": ["The moments are spins alone, and a site's is that within a sphere whose radius is about 0.4 of its atom's shortest bond.", "The values with spin–orbit coupling rest on a further run, with no atom moved and the spins started along c. All the others leave it out.", "Few compounds of Pa have been made, so a missing competing phase is likelier than usual.", "A partly filled 5f shell has several states in r²SCAN, and a calculation can end in one that is up to 0.1 eV per atom above the lowest, with another gap and another ranking of the magnetic orders.", "The moments on protactinium are the spins alone, without the orbital moment, which opposes the spin and is usually as large or larger. The real moments on protactinium, and their order, may be quite different, or they may vanish.", "r²SCAN puts the filled 5f levels of protactinium too high and the empty ones too low, so the real gap may be much wider than r²SCAN's, as it was by 1.5 to 2 eV in our tests of three dioxides.", "With spin–orbit coupling a gap in r²SCAN+rVV10 is usually too narrow, so it needn't be nearer the real one than the gap without."], "caution": "Some of these results are doubtful; see the notes after them.", "structure": {"origin_choice": 2, "cell": {"a": 8.846, "c": 7.978}, "sites": [["Pa", "4a", 0, 0.75, 0.125], ["Br", "16h", 0, 0.0621, 0.2012]], "relaxed_in": "r²SCAN+rVV10", "starting_structure": "a measured one from the Crystallography Open Database"}, "values": {"magnetic_order": "antiferromagnetic", "kind_of_order_is_decided_in_this_method": true, "net_moment_μB_per_formula_unit": 0.0, "site_moments_μB": {"Pa": [0.96, -0.96]}, "with_spin_orbit": {"sizes_of_spin_moments_μB": {"Pa": 0.88}}, "without_it_on_the_same_k_points": {"sizes_of_spin_moments_μB": {"Pa": 0.96}}, "list_of_orders": [{"order": "the ground state's order (spins opposed in all of the Pa–Pa pairs at 4.85 Å, none at 7.42 Å and all at 7.44 Å)", "energy_meV_per_magnetic_atom": -1.6}, {"order": "spins opposed in 3/4 of the Pa–Pa pairs at 4.85 Å, half at 7.42 Å and 1/4 at 7.44 Å", "energy_meV_per_magnetic_atom": -1.3}, {"order": "spins opposed in half of the Pa–Pa pairs at 4.85 Å, half at 7.42 Å and half at 7.44 Å", "energy_meV_per_magnetic_atom": -1.1}, {"order": "spins opposed in half of the Pa–Pa pairs at 4.85 Å, all at 7.42 Å and half at 7.44 Å", "energy_meV_per_magnetic_atom": -0.8}, {"order": "parallel spins", "energy_meV_per_magnetic_atom": 0}]}, "ground_state": {"method": "r²SCAN+rVV10", "program": "dft", "energy_above_hull_meV_per_atom": 0}, "notes_on_the_results": {"notes": ["By their coarse meshes of k-points, the list's energies can be several meV off.", "Spins are opposed in all of the Pa–Pa pairs at 4.85 Å. The spins form alternating (110) layers, 3.1 Å apart.", "This is the lowest state found from seven collinear starts. The list's distances and energies, per Pa, are from rougher runs with fewer k-points, on the structure relaxed from parallel spins. With the full k-points, and relaxed only where that promised a gain, this state lies 1.6 meV per Pa below parallel spins. Relaxing this order promised next to no gain, so its structure is the one to which the parallel start relaxed. The list leaves out further states, from −0.6 up."]}}